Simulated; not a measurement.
{"series": "Reductive elimination of H–X from WO2HX, in the gas", "what_changes": "the ligand X", "about": "These values are gathered from the members' own records, and the series may have further members that aren't given here. A pair of members is compared in the methods that have both. The methods disagree on it if two put it in opposite orders, each by more than any stated margin, and it's otherwise too close to tell if one is within that margin. Signs are counted likewise. A percentage is null where the mean size is within the margin. Agreement between methods doesn't show that they're right.", "quantities": [{"quantity": "the reaction's enthalpy at 298 K, in kJ/mol", "methods_and_checks": ["Single points, in Gaussian bases, on PBE0-D3(BJ) structures, with shared vibrational and spin–orbit terms. CCSD(T) is in a triple-zeta basis, with MP2's correction to quadruple zeta. A member may never have been made. The check that follows covers only the members that are marked as within it. On 16 measured enthalpies of reductive elimination (of H2, CH4, SiH4 or a halogen, mostly from groups 13 and 14), ωB97M-V is off by a mean of 11 kJ/mol (3.7%), and passes the marks that were set beforehand."], "members": [{"member": "WO2HF (X = F)", "note": "In ωB97M-V, WO2 is a mixture of spins (⟨S²⟩ is 0.44, against 0.00 for a pure singlet), and its energy isn't corrected for that. Its own record has more doubts.", "ωB97M-V": 375.1, "PBE0-D3(BJ)": 373.9, "r²SCAN-D4": 390.2, "ωB97M(2)": 372.4, "CCSD(T)": 353.0}, {"member": "WO2HCl (X = Cl)", "note": "In ωB97M-V, WO2 is a mixture of spins (⟨S²⟩ is 0.44, against 0.00 for a pure singlet), and its energy isn't corrected for that.", "ωB97M-V": 368.2, "PBE0-D3(BJ)": 374.2, "r²SCAN-D4": 383.3, "ωB97M(2)": 372.3, "CCSD(T)": 352.7}, {"member": "WO2HBr (X = Br)", "note": "In ωB97M-V, WO2 is a mixture of spins (⟨S²⟩ is 0.44, against 0.00 for a pure singlet), and its energy isn't corrected for that. Its own record has more doubts.", "ωB97M-V": 369.4, "PBE0-D3(BJ)": 377.4, "r²SCAN-D4": 385.0, "ωB97M(2)": 379.3, "CCSD(T)": 358.0}, {"member": "WO2HI (X = I)", "note": "In ωB97M-V, WO2 is a mixture of spins (⟨S²⟩ is 0.44, against 0.00 for a pure singlet), and its energy isn't corrected for that. Its own record has more doubts.", "ωB97M-V": 360.1, "PBE0-D3(BJ)": 371.0, "r²SCAN-D4": 377.0, "ωB97M(2)": 374.1, "CCSD(T)": 352.5}], "agreement": {"margin": 4.0, "all methods": {"on_each_member's_sign": {"agree": 4, "disagree": 0}, "on_each_pair's_order": {"agree": 1, "disagree": 1, "too_close_to_tell": 4}}, "PBE0-D3(BJ) against ωB97M-V": {"on_each_member's_sign": {"agree": 4, "disagree": 0}, "on_each_pair's_order": {"agree": 1, "disagree": 0, "too_close_to_tell": 5}, "mean_difference": 5.92, "mean_absolute_difference_as_percent_of_the_mean_size": 1.8, "mean_absolute_difference_in_changes_between_members_as_percent_of_their_mean_size": 82.9}, "r²SCAN-D4 against ωB97M-V": {"on_each_member's_sign": {"agree": 4, "disagree": 0}, "on_each_pair's_order": {"agree": 5, "disagree": 0, "too_close_to_tell": 1}, "mean_difference": 15.7, "mean_absolute_difference_as_percent_of_the_mean_size": 4.3, "mean_absolute_difference_in_changes_between_members_as_percent_of_their_mean_size": 12.8}, "ωB97M(2) against ωB97M-V": {"on_each_member's_sign": {"agree": 4, "disagree": 0}, "on_each_pair's_order": {"agree": 1, "disagree": 1, "too_close_to_tell": 4}, "mean_difference": 6.33, "mean_absolute_difference_as_percent_of_the_mean_size": 2.1, "mean_absolute_difference_in_changes_between_members_as_percent_of_their_mean_size": 121.0}, "CCSD(T) against ωB97M-V": {"on_each_member's_sign": {"agree": 4, "disagree": 0}, "on_each_pair's_order": {"agree": 1, "disagree": 1, "too_close_to_tell": 4}, "mean_difference": -14.2, "mean_absolute_difference_as_percent_of_the_mean_size": 3.8, "mean_absolute_difference_in_changes_between_members_as_percent_of_their_mean_size": 103.0}}}, {"quantity": "the saddle point's enthalpy over the separate reactants at 298 K, in kJ/mol", "methods_and_checks": ["Single points, in Gaussian bases, on PBE0-D3(BJ) structures, with shared vibrational and spin–orbit terms. CCSD(T) is in a triple-zeta basis, with MP2's correction to quadruple zeta. A member may never have been made. The check that follows covers only the members that are marked as within it. A check on 9 measured activation energies (of β-hydride elimination from alkyls of B, Al and Ga, and of the decay of SiH4, Si2H6 and GeH4) missed its marks, as only 5 gave a saddle in PBE0. With ωB97M-V added for such saddles, 9 of the same cases give one, and ωB97M-V is off by a mean of 10 kJ/mol (6.3%), and most on Si2H6, whose saddle lies under its products. Its changes between like molecules are 83% off, and too few are clear for a verdict."], "members": [{"member": "WO2HF (X = F)", "note": "In enthalpy the saddle lies below the separate products, so parting those takes more than this barrier. In ωB97M-V, WO2 is a mixture of spins (⟨S²⟩ is 0.44, against 0.00 for a pure singlet), and its energy isn't corrected for that. The DFT code warned of the saddle in ωB97M-V (changed spin), so that method's value is less sure. The DFT code warned of the saddle in ωB97M(2) (changed spin), so that method's value is less sure. The DFT code warned of the saddle in r²SCAN-D4 (changed spin), so that method's value is less sure.", "ωB97M-V": 327.1, "PBE0-D3(BJ)": 322.9, "r²SCAN-D4": 328.3, "ωB97M(2)": 323.0, "CCSD(T)": 314.9}, {"member": "WO2HBr (X = Br)", "note": "In enthalpy the saddle lies below the separate products, so parting those takes more than this barrier. In ωB97M-V, WO2 is a mixture of spins (⟨S²⟩ is 0.44, against 0.00 for a pure singlet), and its energy isn't corrected for that. In ωB97M-V, the saddle is a mixture of spins (⟨S²⟩ is 0.62, against 0.00 for a pure singlet), and its energy isn't corrected for that.", "ωB97M-V": 318.5, "PBE0-D3(BJ)": 318.6, "r²SCAN-D4": 322.1, "ωB97M(2)": 331.0, "CCSD(T)": 319.3}, {"member": "WO2HI (X = I)", "note": "In enthalpy the saddle lies below the separate products, so parting those takes more than this barrier. In ωB97M-V, WO2 is a mixture of spins (⟨S²⟩ is 0.44, against 0.00 for a pure singlet), and its energy isn't corrected for that. In ωB97M-V, the saddle is a mixture of spins (⟨S²⟩ is 0.68, against 0.00 for a pure singlet), and its energy isn't corrected for that.", "ωB97M-V": 315.2, "PBE0-D3(BJ)": 316.4, "r²SCAN-D4": 318.5, "ωB97M(2)": 332.0, "CCSD(T)": 320.8}], "agreement": {"margin": 4.0, "all methods": {"on_each_member's_sign": {"agree": 3, "disagree": 0}, "on_each_pair's_order": {"agree": 0, "disagree": 2, "too_close_to_tell": 1}}, "PBE0-D3(BJ) against ωB97M-V": {"on_each_member's_sign": {"agree": 3, "disagree": 0}, "on_each_pair's_order": {"agree": 2, "disagree": 0, "too_close_to_tell": 1}, "mean_difference": -0.967, "mean_absolute_difference_as_percent_of_the_mean_size": 0.6, "mean_absolute_difference_in_changes_between_members_as_percent_of_their_mean_size": 45.4}, "r²SCAN-D4 against ωB97M-V": {"on_each_member's_sign": {"agree": 3, "disagree": 0}, "on_each_pair's_order": {"agree": 2, "disagree": 0, "too_close_to_tell": 1}, "mean_difference": 2.7, "mean_absolute_difference_as_percent_of_the_mean_size": 0.8, "mean_absolute_difference_in_changes_between_members_as_percent_of_their_mean_size": 20.2}, "ωB97M(2) against ωB97M-V": {"on_each_member's_sign": {"agree": 3, "disagree": 0}, "on_each_pair's_order": {"agree": 0, "disagree": 2, "too_close_to_tell": 1}, "mean_difference": 8.4, "mean_absolute_difference_as_percent_of_the_mean_size": 3.5, "mean_absolute_difference_in_changes_between_members_as_percent_of_their_mean_size": 175.6}, "CCSD(T) against ωB97M-V": {"on_each_member's_sign": {"agree": 3, "disagree": 0}, "on_each_pair's_order": {"agree": 0, "disagree": 2, "too_close_to_tell": 1}, "mean_difference": -1.93, "mean_absolute_difference_as_percent_of_the_mean_size": 1.9, "mean_absolute_difference_in_changes_between_members_as_percent_of_their_mean_size": 149.6}}}]}